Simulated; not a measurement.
{"formula": "Cu2CdSnTe3S", "space_group": "Cm", "property": "second-order optical susceptibility", "method": {"name": "r²SCAN perturbation theory to third order, for the electrons at low frequency with the ions held, on the structure from r²SCAN+rVV10", "program": "The DFT code, with our own scripts for the figures over directions", "known_error": "The error of these figures isn't known, since our tests against measurement counted no such run."}, "notes": ["The response has local fields but no excitons, and keeps r²SCAN's own gap, which is about 0.2 eV on its k-mesh, though a mesh can miss the band edges.", "Copper's filled 3d levels lie too high in r²SCAN, which often makes the gap far too narrow, so the electrons' response may be several times too large.", "If spin–orbit coupling, which this response leaves out, makes the real gap narrower than r²SCAN's is without it, the electrons' response is probably larger, and if it closes or inverts the gap these values don't hold.", "Where a cation has a lone pair, as Pb, Bi and Sn can, r²SCAN can greatly overstate the polar distortion, as it did in PbTiO₃ and Sn₂P₂S₆.", "The remaining notes are on the crystal's structure and ground state.", "The ground state's two gaps alone don't show whether spin–orbit coupling has inverted the bands.", "r²SCAN+rVV10 puts Cu's and Ag's filled d levels too high, so such a compound's gap is typically 0.6 to 1.1 eV too narrow, and can close."], "caution": "Some of these results are doubtful; see the notes after them.", "values": {"powder_d_pm_per_V": null, "largest_d_with_pump_and_harmonic_polarised_alike_pm_per_V": null}, "structure": {"cell": {"a": 8.544, "b": 8.569, "c": 7.3, "beta": 125.2}, "sites": [["Cu", "4b", 0, 0.2241, 0], ["Cd", "2a", 0.4687, 0, 0.4588], ["Sn", "2a", 0.0053, 0, 0.4693], ["Te", "2a", 0.6062, 0, 0.1873], ["Te", "4b", 0.1336, 0.25, 0.763], ["S", "2a", 0.101, 0, 0.2046]], "relaxed_in": "r²SCAN+rVV10", "starting_structure": "a calculated one from the Open Quantum Materials Database"}, "ground_state": {"method": "r²SCAN+rVV10", "program": "dft", "energy_above_hull_meV_per_atom": 32, "magnetic_order": "none"}, "notes_on_the_results": {"notes": ["This run failed a check, so its figures are only in these notes, as calculated, and aren't given as values. In r²SCAN+rVV10 the gap is only 0.18 eV, under our limit of 0.3 eV, below which a response of third order may be far off. In r²SCAN+rVV10 the least direct gap is only 0.21 eV, under our limit of 0.7 eV, below which a response of third order depends strongly on the gap, and may not be converged.", "d = χ⁽²⁾/2 in pm/V, with x along a, y along b and z normal to both: d₃₁ = −945, d₃₃ = −868, d₁₃ = −525, d₃₂ = +376, d₁₁ = −292, d₁₂ = −137, and symmetry gives the rest.", "Kurtz and Perry's root mean square over orientations, as for a powder, is 871 pm/V. With the pump and its harmonic polarised alike, d reaches 1972 pm/V, at θ = 44° from z and φ = 0° from x.", "The electrons' refractive index at low frequency is 3.504 for light polarised at θ = 82° from z and φ = 0° from x; 3.658 along b; 3.816 at θ = 8° from z and φ = 180° from x (x lies along a, and z is normal to a and b). Miller's ratio, the powder's d over the cube of the mean susceptibility of 12.4, is 0.456 pm/V. The run bounds its own numerical error at 0.69 pm/V in an entry of d."]}, "run_times": {"this_property": ["r²SCAN DFPT Raman tensors and χ⁽²⁾ with their ground state (8 atoms, 4×4×4 k-mesh, 648-point k-mesh for the density and further k-points of its own for the field's response): 50 min on 16 vCPUs (AMD EPYC)."]}}